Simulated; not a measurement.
{"formula": "CsAgOsBr6", "space_group": "P312", "property": "magnetic ground state among collinear orders", "method": {"name": "r²SCAN+rVV10", "program": "dft", "known_error": "On insulators without a U in our tests, it told rightly whether a magnet has a net moment or is an antiferromagnet in 124 of 135, missed measured ordered moments by 0.4 μB on average, and gave an order to 9 of 22 that really have none. Its competing phases and elements may have used any of our builds. Put on one zero, their energies agreed within 0.13 meV per atom in nine of ten, but about one magnetic run in fifty ended in another state."}, "notes": ["The moments are spins alone, and a site's is that within a sphere whose radius is about 0.4 of its atom's shortest bond. That holds only a third to three quarters of a 4d or 5d ion's spin.", "The values with spin–orbit coupling rest on a further run, with no atom moved and the spins started along c. All the others leave it out.", "The ground state's two gaps alone don't show whether spin–orbit coupling has inverted the bands.", "Without a U, the gap in r²SCAN+rVV10 of a compound with moments on an open d shell can be several times too narrow.", "With spin–orbit coupling a gap in r²SCAN+rVV10 is usually too narrow, unless the bands are inverted, so it needn't be nearer the real one than the gap without.", "The magnetic orders were compared without spin–orbit coupling, which is strong on Os, and can change which is lowest."], "caution": "Some of these results are doubtful; see the notes after them.", "structure": {"cell": {"a": 6.973, "c": 7.836}, "sites": [["Cs", "1a", 0, 0, 0], ["Ag", "1d", "1/3", "2/3", 0.5], ["Os", "1f", "2/3", "1/3", 0.5], ["Br", "6l", 0.3839, 0.0364, 0.6852]], "relaxed_in": "r²SCAN+rVV10", "starting_structure": "a calculated one from the Alexandria database"}, "values": {"magnetic_order": "antiferromagnetic", "kind_of_order_is_decided_in_this_method": false, "net_moment_μB_per_formula_unit": 0.0, "site_moments_μB": {"Ag": [0.04, -0.04], "Os": [1.21, -1.21], "Br": [0.05, -0.05]}, "with_spin_orbit": {"sizes_of_spin_moments_μB": {"Os": 1.08}}, "without_it_on_the_same_k_points": {"sizes_of_spin_moments_μB": {"Os": 1.21}}, "list_of_orders": [{"order": "the ground state's order (spins opposed in none of the Os–Os pairs at 6.97 Å and all at 7.84 Å)", "energy_meV_per_magnetic_atom": -0.4}, {"order": "spins opposed in none of the Os–Os pairs at 6.97 Å and half at 7.84 Å", "energy_meV_per_magnetic_atom": -0.2}, {"order": "parallel spins", "energy_meV_per_magnetic_atom": 0}, {"order": "spins opposed in 1/3 of the Os–Os pairs at 6.97 Å and all at 7.84 Å", "energy_meV_per_magnetic_atom": 3.7}]}, "ground_state": {"method": "r²SCAN+rVV10", "program": "dft", "energy_above_hull_meV_per_atom": 97}, "notes_on_the_results": {"notes": ["By their coarse meshes of k-points, the list's energies can be several meV off.", "The magnetic order is undecided, since the lowest states are too close to rank with confidence. One of them has a net moment of 2.0 μB per formula unit, and the values are for another. Spins are parallel out to 6.97 Å, and opposed in all of the Os–Os pairs at 7.84 Å and in all at 10.49 Å. The spins form alternating (001) layers, 7.8 Å apart. With its spins parallel, the net moment is 2.00 μB per formula unit, which counts the spin outside the spheres too.", "This is the lowest state found from seven collinear starts. The list's distances and energies, per Os, are from rougher runs with fewer k-points, on the structure relaxed from parallel spins. With the full k-points, and relaxed only where that promised a gain, this state lies 0.4 meV per Os below parallel spins. Relaxing this order promised next to no gain, so its structure is the one to which the parallel start relaxed. The gap depends on the order: in r²SCAN+rVV10 and on the same k-points, another state, with a net moment of 2.0 μB per formula unit, has a gap that is 0.05 eV narrower. The list leaves out further states, from +7.4 up."]}}